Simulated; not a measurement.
{"formula": "BeGeN2", "space_group": "I-42d", "property": "second-order optical susceptibility", "method": {"name": "r²SCAN perturbation theory to third order, for the electrons at low frequency with the ions held", "program": "The DFT code, with our own scripts for the figures over directions", "known_error": "In our tests on 17 crystals with gaps over 1.5 eV in r²SCAN, a main entry was typically 15% from the one measured with infrared light and at worst 3 times it, in NaNO₂, and small entries were far rougher."}, "notes": ["The response has local fields but no excitons, and keeps r²SCAN's own gap, which is about 3.8 eV on its k-mesh, though a mesh can miss the band edges.", "d is half of χ⁽²⁾, in Voigt's notation with x, y and z along a, b and c. Symmetry, and Kleinman's at low frequency, gives the entries that aren't listed, and all change sign in the inverted crystal.", "A powder's d is Kurtz and Perry's root mean square over orientations, which ignores phase matching. The largest d is a size, without its sign.", "Miller's ratio is the powder's d over the cube of the mean linear susceptibility.", "A direction in square brackets is a lattice vector's.", "The remaining notes are on the crystal's structure and ground state.", "The gap in r²SCAN is typically 20 to 30% too narrow, by our tests."], "values": {"powder_d_pm_per_V": 3.35, "largest_d_with_pump_and_harmonic_polarised_alike_pm_per_V": 4.58, "light_polarised_for_that_d": "along [221]", "d_pm_per_V": {"d14": 3.97}, "refractive_indices_for_light_polarised": {"across c": 2.213, "along c": 2.232}, "miller_ratio_pm_per_V": 0.055}, "structure": {"cell": {"a": 4.177, "c": 8.429}, "sites": [["Be", "4a", 0, 0, 0], ["Ge", "4b", 0, 0, 0.5], ["N", "8d", 0.2321, 0.25, 0.125]], "relaxed_in": "r²SCAN", "starting_structure": "a calculated one from the Alexandria database"}, "ground_state": {"method": "r²SCAN", "program": "dft", "energy_above_hull_meV_per_atom": 0, "magnetic_order": "none"}, "run_times": {"this_property": ["r²SCAN DFPT Raman tensors and χ⁽²⁾ with their ground state (8 atoms, 4×4×4 k-mesh, 7×7×7 k-mesh for the density and further k-points of its own for the field's response): 20 s on 16 vCPUs (AMD EPYC)."]}}